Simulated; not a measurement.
{"series": "on bare Al(111): HfL₄ dissociates at its bond to L", "what_changes": "the ligand L", "about": "These values are gathered from the members' own records, and the series may have further members that aren't given here. A pair of members is compared in the methods that have both. The methods disagree on it if two put it in opposite orders, each by more than any stated margin, and it's otherwise too close to tell if one is within that margin. Signs are counted likewise. A percentage is null where the mean size is within the margin. Agreement between methods doesn't show that they're right.", "quantities": [{"quantity": "the largest rise on the whole way from the reactants to the products, any desorption included, in eV", "methods_and_checks": ["Plane-wave PAW DFT on slabs in the DFT code, with no zero-point terms. A learned potential proposed the structures, r²SCAN+rVV10 converged them, and any other method is a single point on those. This sort of step missed our check against measurements. Against 10 barriers from the gas to the dissociation of H₂, CH₄ and NH₃ on elemental metals, derived from experiments, r²SCAN+rVV10 was off by 0.34 eV on average (55% of their mean size), and too low in 9. Of 24 differences over 0.3 eV between those cases, r²SCAN+rVV10 had the right sign in 24, and was off by 0.26 eV (35%) on average. Most of the references are for a rigid face, where ours relaxes. That of H₂ on Ru is on the way in from the gas, where ours is a later saddle. No precursor was checked. RPBE has no dispersion term, so can put a state that dispersion binds, as it does a large adsorbed molecule, far too high. The methods' agreement is therefore also counted without it."], "members": [{"member": "Cl", "r²SCAN+rVV10": 0.38, "rev-vdW-DF2": 0.32, "RPBE": 0.52}, {"member": "NMe₂", "note": "Its own record lists a doubt. One of its bonds parts where no saddle was located, so its value may be too low. Its saddle is very loose, or another motion's.", "r²SCAN+rVV10": 0.8, "rev-vdW-DF2": 0.69, "RPBE": 1.14}], "agreement": {"margin": 0.03, "all methods but RPBE": {"on_each_member's_sign": {"agree": 2, "disagree": 0}, "on_each_pair's_order": {"agree": 1, "disagree": 0}}, "all methods": {"on_each_member's_sign": {"agree": 2, "disagree": 0}, "on_each_pair's_order": {"agree": 1, "disagree": 0}}, "rev-vdW-DF2 against r²SCAN+rVV10": {"on_each_member's_sign": {"agree": 2, "disagree": 0}, "on_each_pair's_order": {"agree": 1, "disagree": 0}, "mean_difference": -0.085, "mean_absolute_difference_as_percent_of_the_mean_size": 14.4, "mean_absolute_difference_in_changes_between_members_as_percent_of_their_mean_size": 11.9}, "RPBE against r²SCAN+rVV10": {"on_each_member's_sign": {"agree": 2, "disagree": 0}, "on_each_pair's_order": {"agree": 1, "disagree": 0}, "mean_difference": 0.24, "mean_absolute_difference_as_percent_of_the_mean_size": 40.7, "mean_absolute_difference_in_changes_between_members_as_percent_of_their_mean_size": 47.6}}}, {"quantity": "the adsorption energy, in eV", "methods_and_checks": ["Plane-wave PAW DFT on slabs in the DFT code, with no zero-point terms. A learned potential proposed the structures, r²SCAN+rVV10 converged them, and any other method is a single point on those. This sort of step missed our check against measurements. Against 10 barriers from the gas to the dissociation of H₂, CH₄ and NH₃ on elemental metals, derived from experiments, r²SCAN+rVV10 was off by 0.34 eV on average (55% of their mean size), and too low in 9. Of 24 differences over 0.3 eV between those cases, r²SCAN+rVV10 had the right sign in 24, and was off by 0.26 eV (35%) on average. Most of the references are for a rigid face, where ours relaxes. That of H₂ on Ru is on the way in from the gas, where ours is a later saddle. No precursor was checked. RPBE has no dispersion term, so can put a state that dispersion binds, as it does a large adsorbed molecule, far too high. The methods' agreement is therefore also counted without it."], "members": [{"member": "Cl", "r²SCAN+rVV10": -0.88, "rev-vdW-DF2": -0.87, "RPBE": 0.31}, {"member": "NMe₂", "note": "Its own record lists a doubt.", "r²SCAN+rVV10": -1.82, "rev-vdW-DF2": -1.76, "RPBE": 0.57}], "agreement": {"margin": 0.03, "all methods but RPBE": {"on_each_member's_sign": {"agree": 2, "disagree": 0}, "on_each_pair's_order": {"agree": 1, "disagree": 0}}, "all methods": {"on_each_member's_sign": {"agree": 0, "disagree": 2}, "on_each_pair's_order": {"agree": 0, "disagree": 1}}, "rev-vdW-DF2 against r²SCAN+rVV10": {"on_each_member's_sign": {"agree": 2, "disagree": 0}, "on_each_pair's_order": {"agree": 1, "disagree": 0}, "mean_difference": 0.035, "mean_absolute_difference_as_percent_of_the_mean_size": 2.6, "mean_absolute_difference_in_changes_between_members_as_percent_of_their_mean_size": 5.3}, "RPBE against r²SCAN+rVV10": {"on_each_member's_sign": {"agree": 0, "disagree": 2}, "on_each_pair's_order": {"agree": 0, "disagree": 1}, "mean_difference": 1.79, "mean_absolute_difference_as_percent_of_the_mean_size": 132.6, "mean_absolute_difference_in_changes_between_members_as_percent_of_their_mean_size": 127.7}}}, {"quantity": "the reaction energy, in eV", "methods_and_checks": ["Plane-wave PAW DFT on slabs in the DFT code, with no zero-point terms. A learned potential proposed the structures, r²SCAN+rVV10 converged them, and any other method is a single point on those. This sort of step missed our check against measurements. Against 10 barriers from the gas to the dissociation of H₂, CH₄ and NH₃ on elemental metals, derived from experiments, r²SCAN+rVV10 was off by 0.34 eV on average (55% of their mean size), and too low in 9. Of 24 differences over 0.3 eV between those cases, r²SCAN+rVV10 had the right sign in 24, and was off by 0.26 eV (35%) on average. Most of the references are for a rigid face, where ours relaxes. That of H₂ on Ru is on the way in from the gas, where ours is a later saddle. No precursor was checked. RPBE has no dispersion term, so can put a state that dispersion binds, as it does a large adsorbed molecule, far too high. The methods' agreement is therefore also counted without it."], "members": [{"member": "Cl", "r²SCAN+rVV10": -0.56, "rev-vdW-DF2": -0.62, "RPBE": 0.43}, {"member": "NMe₂", "note": "Its own record lists a doubt.", "r²SCAN+rVV10": -1.32, "rev-vdW-DF2": -1.4, "RPBE": 0.76}], "agreement": {"margin": 0.03, "all methods but RPBE": {"on_each_member's_sign": {"agree": 2, "disagree": 0}, "on_each_pair's_order": {"agree": 1, "disagree": 0}}, "all methods": {"on_each_member's_sign": {"agree": 0, "disagree": 2}, "on_each_pair's_order": {"agree": 0, "disagree": 1}}, "rev-vdW-DF2 against r²SCAN+rVV10": {"on_each_member's_sign": {"agree": 2, "disagree": 0}, "on_each_pair's_order": {"agree": 1, "disagree": 0}, "mean_difference": -0.07, "mean_absolute_difference_as_percent_of_the_mean_size": 7.4, "mean_absolute_difference_in_changes_between_members_as_percent_of_their_mean_size": 2.6}, "RPBE against r²SCAN+rVV10": {"on_each_member's_sign": {"agree": 0, "disagree": 2}, "on_each_pair's_order": {"agree": 0, "disagree": 1}, "mean_difference": 1.54, "mean_absolute_difference_as_percent_of_the_mean_size": 163.3, "mean_absolute_difference_in_changes_between_members_as_percent_of_their_mean_size": 143.4}}}]}